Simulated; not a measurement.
{"formula": "ZnSb2O6", "space_group": "P4_2/mnm", "property": "point defect", "of": {"defect": "O vacancy", "site": ["O", "4f", 0.3111, 0.3111, 0]}, "method": {"name": "HSE06 supercell at one k-point, with the atoms held where r²SCAN left them after a search in PBEsol, and corrected for its size", "program": "VASP 6.6.1, with our DFT code for the band gap and the permittivities, and pydefect 0.10.1 for the correction", "known_error": "Seven anion vacancies' levels were 0.5 eV from measured ones on average."}, "notes": ["The remaining notes are on the crystal's structure and ground state.", "The gap of an oxide of Zn, Cd, In or tetravalent Sn in r²SCAN is often half the real one."], "caution": "Some of these results are doubtful; see the notes after them.", "structure": {"cell": {"a": 4.682, "c": 9.294}, "sites": [["Zn", "2a", 0, 0, 0], ["Sb", "4e", 0, 0, 0.3322], ["O", "4f", 0.3111, 0.3111, 0], ["O", "8j", 0.3007, 0.3007, 0.3267]], "relaxed_in": "r²SCAN", "starting_structure": "a measured one from the Crystallography Open Database"}, "values": {"host_band_gap_eV": 2.77, "stable_charges": null, "transition_levels": [{"charges": "+2/0", "above_valence_band_eV": null, "below_conduction_band_eV": null}]}, "ground_state": {"method": "r²SCAN", "program": "our DFT code", "energy_above_hull_meV_per_atom": 0, "magnetic_order": "none"}, "notes_on_the_results": {"notes": ["Charges from +2 to 0 were calculated, in a supercell of 90 atoms whose images lie 10.4 Å apart. There, at one mean-value k-point, away from Γ, VASP relaxed seven defect structures with PBEsol, and then, with r²SCAN, the best at each charge that the defect held. A relaxation stops, often at its first step in the second functional, once it is predicted to gain under 4 meV more in the first or 8 meV in the second, and that gain is counted. One that runs out of steps may have up to 50 meV left. The size correction (after Kumagai and Oba) uses a static permittivity of 10.0 to 12.6 by axis. Of two sites it is on the one that is lowest at a charge of +2, by 0.04 eV in PBEsol. Its other charges were started only there, and on another site its levels may differ.", "VASP then ran HSE06 on two of the defect's structures and on the perfect cell, with the atoms held. Those are the states that were stable in r²SCAN or might become so, and the hybrid hasn't tested any other charge. The valence-band top is the perfect cell's highest level, moved by r²SCAN's step from its k-point to the true top, and the gap of 2.8 eV is HSE06's by our DFT code. These values leave out spin–orbit coupling, which hardly changes the ground state's gap.", "As the Fermi level rises through the gap, the defect's charge seems to go from +2 to 0. (+2/0) isn't settled: at a charge of +1, the search for a trapped electron found only one that has at most a quarter of its orbital on any one atom, and whose depth this method can't give. Such a carrier can still be a small polaron that one atom shares with its neighbours. By r²SCAN or r²SCAN+rVV10, with the self-interaction taken out, most that we examined had over two thirds of their orbital on seven atoms. Whatever that state's energy, the charges +2 and 0 cross 2.27 eV above the valence-band top and 0.49 eV below the conduction-band bottom. The charge of 0 may not be stable at all, since the state at a charge of +1 may lie lower. No negative state was found to be stable in the gap.", "Counting from the valence-band top, the study from r²SCAN's energies, in the same gap, has (+2/0) unsettled at 2.16 eV. Not all of that study's levels are settled.", "At a charge of +2, its 2 nearest Sb (at first 2.00 Å away) move about 0.25 Å outwards, and its nearest Zn (at first 2.06 Å away) moves about 0.2 Å outwards. At a charge of 0, its 2 nearest Sb (at first 2.00 Å away) move about 0.05 Å inwards, and its nearest Zn (at first 2.06 Å away) moves about 0.15 Å outwards.", "No run was made at a negative charge, since the search stops where PBEsol shows no level of the defect's own for more electrons, so such a state isn't ruled out.", "HSE06 often makes so wide a gap too narrow, by a few tenths of an eV or, in the widest, by over 2 eV, so levels may lie further from one edge or both than is given, and one just inside the true gap may be missed."]}, "run_times": {"this_property": ["Our DFT code, r²SCAN single point (18 atoms, 75 k-points): 7 s on 4 vCPUs (Intel Xeon 6975P-C).", "Our DFT code, HSE06 single point with band energies (18 atoms, 75 k-points, bands at 2 k-points): 68 s on 16 vCPUs (AMD EPYC).", "Our DFT code, r²SCAN single point with band energies (18 atoms, 108 k-points, bands at 4 k-points): 11 s on 4 vCPUs (Intel Xeon Platinum 8488C).", "Our DFT code, r²SCAN DFPT Γ-point phonons, permittivity and Born charges with their ground state (18 atoms, 64 k-points, further k-points of its own for the field's response): 2.4 min on 4 vCPUs (AMD EPYC).", "pydefect, finite-size charge corrections, 11 runs: 2 to 4 s each on 4 vCPUs, summing to 27 s.", "Its runs, timed or not, include those on the perfect crystal, and the semilocal search for the defect's structures."]}}